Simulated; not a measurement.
{"formula": "Mg4CdS5", "space_group": "I-4m2", "property": "Seebeck coefficient against doping and temperature", "of": {"carriers": "electrons"}, "method": {"name": "Boltzmann equation at a constant relaxation time, on HSE06's bands with spin–orbit coupling, as our own script fitted them to its levels and r²SCAN's", "program": "The DFT code and BoltzTraP2 26.3.1", "known_error": "In our only tests with gaps over 1 eV in r²SCAN, on three oxides and TiCoSb, whose gaps reach 2.2 eV, it fell short of all 14 measured coefficients, typically by a third. Our checks add no k-points between the lines that a note describes, so a value can occasionally be off by several times what they show, above all where many bands cross near an edge, as in a supercell."}, "notes": ["Each mass is that of one parabolic band with as many electrons and the same conductivity or Seebeck coefficient.", "The values without an axis are for grains of all orientations side by side.", "While one sign of carrier conducts, the coefficient depends on how the relaxation time changes with energy, and not on its length. The second set of values has scattering in proportion to the density of states, which in doped crystals missed measurements by more, nearly always falling short, and sometimes had the wrong sign.", "The highest power factor is sought among the dopings of 10¹⁷ to 10²¹ per cm³ that give the coefficient the carriers' own sign, and leave the Fermi level within 0.5 eV of the gap.", "Doping only moves the Fermi level in the static crystal's bands, which is crude at 10²¹ per cm³. Phonon drag and polarons are left out, and whether the crystal can be so doped or so heated isn't calculated.", "The remaining notes are on the crystal's structure and ground state.", "The gap in r²SCAN is typically 20 to 30% too narrow, by our tests."], "caution": "Some of these results are doubtful; see the notes after them.", "structure": {"cell": {"a": 4.037, "c": 28.479}, "sites": [["Mg", "4e", 0, 0, 0.2009], ["Mg", "4e", 0, 0, 0.3974], ["Cd", "2a", 0, 0, 0], ["S", "2c", 0, 0.5, 0.25], ["S", "4f", 0, 0.5, 0.054], ["S", "4f", 0, 0.5, 0.6518]], "relaxed_in": "r²SCAN", "starting_structure": "a calculated one, made by putting other elements into a structure from the Materials Project or the Crystallography Open Database and relaxing it with the learned potential PET-OMat"}, "values": {"net_doping_per_cm3": [1e+18, 1e+19, 1e+20, 1e+21], "seebeck_coefficient_microvolt_per_K": {"300 K": [-327, -146, -39, null], "600 K": [-416, -225, -74, null], "900 K": [-469, -274, -105, null]}, "seebeck_coefficient_with_scattering_by_density_of_states_microvolt_per_K": {"300 K": [-281, -108, -15, null], "600 K": [-366, -176, -35, null], "900 K": [-415, -221, -58, null]}, "seebeck_coefficient_by_axis_microvolt_per_K": {"a": {"300 K": [-328, -147, -42, null], "600 K": [-419, -228, -82, null], "900 K": [-475, -281, -116, null]}, "c": {"300 K": [-325, -145, -32, null], "600 K": [-411, -219, -55, null], "900 K": [-454, -258, -73, null]}}, "conductivity_over_relaxation_time_1e18_per_ohm_m_s": {"300 K": [0.1, 0.98, 8.3, null], "600 K": [0.095, 0.93, 7.9, null], "900 K": [0.088, 0.87, 7.5, null]}, "conductivity_over_relaxation_time_by_axis_1e18_per_ohm_m_s": {"a": {"300 K": [0.1, 1.0, 8.9, null], "600 K": [0.099, 0.97, 8.7, null], "900 K": [0.094, 0.93, 8.4, null]}, "c": {"300 K": [0.094, 0.91, 7.2, null], "600 K": [0.087, 0.85, 6.5, null], "900 K": [0.077, 0.75, 5.7, null]}}, "fermi_level_above_the_conduction_band_bottom_eV": {"300 K": [-0.03, 0.05, 0.26, null], "600 K": [-0.12, 0.01, 0.25, null], "900 K": [-0.23, -0.04, 0.23, null]}, "conductivity_mass_in_electron_masses": {"300 K": [0.28, 0.29, 0.34, null], "600 K": [0.3, 0.3, 0.35, null], "900 K": [0.32, 0.32, 0.38, null]}, "seebeck_mass_in_electron_masses": {"300 K": [0.27, 0.27, 0.28, null], "600 K": [0.27, 0.28, 0.28, null], "900 K": [0.28, 0.28, 0.27, null]}, "highest_power_factor_over_relaxation_time_1e10_W_per_m_K2_s": {"300 K": 2.1, "600 K": 5.6, "900 K": 9.1}, "doping_at_that_power_factor_per_cm3": {"300 K": 1e+19, "600 K": 3e+19, "900 K": 5e+19}, "seebeck_coefficient_at_that_power_factor_microvolt_per_K": {"300 K": -134, "600 K": -143, "900 K": -153}, "gap_of_these_bands_eV": 3.71}, "ground_state": {"method": "r²SCAN", "program": "dft", "energy_above_hull_meV_per_atom": 27, "magnetic_order": "none"}, "notes_on_the_results": {"notes": ["The bands are r²SCAN's, corrected by a fit to HSE06's own levels at 37 k-points. Near the edges the fit misses a point that is left out of it by about 1 meV, on average.", "The bands have a gap of 3.71 eV, against a gap of 3.23 eV in r²SCAN with spin–orbit coupling.", "The sums count the calculated bands' states within 1.2 eV of the band edges, with BoltzTraP2's limit on the Fermi function's argument (fd._FD_XMAX) set to 60. For the second set, our script finds the mean squared velocity at each energy in bins of 0.005 meV, on up to eight randomly shifted k-meshes.", "BoltzTraP2 interpolated the bands from 195 k-points that symmetry leaves distinct, and misses further points near the edges by about 2 meV. The crystal's lattice planes lie up to 14.2 Å apart, so each k-point near a band edge was put on a line of 12 across the zone, at right angles to those planes. As a check, the sums were repeated with lines of half as many, and with a Fourier series that is smoother from one line to the next, each time with other random shifts. That changes the given tables of Seebeck coefficients and conductivities by 1% or less, with a coefficient's size taken as at least 86 μV/K and at most 500.", "A null Seebeck coefficient at one doping is where the Fermi level would lie over 0.5 eV beyond the gap, which wasn't calculated.", "The remaining notes are on the crystal's structure and ground state.", "Another structure of this formula, one from Alexandria in space group P3m1, lies 6 meV per atom below the crystal."]}, "run_times": {"this_property": ["r²SCAN+SOC single point with band energies, 3 runs (10 atoms, 49 k-points): from 15 s (bands at 30 k-points) to 76 s (bands at 113 k-points) on 16 vCPUs, summing to 1.8 min.", "r²SCAN+SOC single point with band energies, 2 runs (10 atoms, 49 k-points): 17 s (bands at 7 k-points) and 18 s (bands at 6 k-points) on 4 vCPUs (AMD EPYC).", "Gaussian-process model of a hybrid's correction to the bands, 3 runs: 1 s each on 4 vCPUs (Intel Xeon), summing to 3 s.", "HSE06+SOC single point with band energies, 2 runs (10 atoms, 25 k-points, light settings): 3.1 min (bands at 13 k-points) and 3.7 min (bands at 18 k-points) on 16 vCPUs (AMD EPYC).", "BoltzTraP2, band interpolation and Boltzmann transport, 3 runs (10 atoms, 26 bands): from 56 s to 61 s (both of those: 195 irreducible k-points) on 4 vCPUs (AMD EPYC), summing to 2.9 min.", "Together these used 2.5 vCPU-hours."]}}